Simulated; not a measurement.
{"formula": "K2AgAuO4", "space_group": "Amm2", "property": "orbital make-up of the electronic states", "method": {"name": "r²SCAN, with Löwdin's projections of the states", "program": "our DFT code", "known_error": "In our tests on 61 crystals, our DFT code and VASP agreed within 0.05 eV on a centre and 1 point on a share nine times in ten, but another choice of orbitals often changes a share by 10 to 60% of itself, and typically moves a centre by 0.1 eV, or by 0.3 for an early metal's d and 0.7 for a metal's p."}, "notes": ["Our DFT code projects the states on free atoms' orbitals, made orthogonal by Löwdin's method, and our own script averages over energy, so counts and shares are approximate.", "A shell's centre is the mean energy of the middle 80% of its filled states, over all its element's atoms, and its marks are the means around their 10% and 90% points. Its count includes its share of the bonds, so a formally empty shell has one too.", "What a shell has below the lowest energy that is counted, as in the 2s bands of N, O and F, is left out, so its count can be short.", "Energies are from the valence-band top, and states are counted down to −12 eV, or −17 for K 3p. A shell may have gaps between its marks, so its centre is a mean and needn't be a level. Weight in a distant band can pull a mark far out, and the centre too.", "The shares of the highest filled and the lowest empty state are means over any states that are degenerate with them. Those within 0.3 eV can differ, since a flatter band nearby can outweigh that state.", "The rest of the states lies in shells that aren't named, such as most elements' outer s, or in no orbital, as between the atoms. Most metals' empty p shells aren't projected on, so their neighbours' counts and shares take in part of that weight.", "These states are calculated without spin–orbit coupling, which would split Au 5d.", "The remaining notes are on the crystal's structure and ground state.", "r²SCAN puts Cu's and Ag's filled d levels too high, so such a compound's gap is typically 0.8 to 1.5 eV too narrow, and can close."], "structure": {"cell": {"a": 5.957, "b": 4.199, "c": 12.068}, "sites": [["K", "2a", 0, 0, 0], ["K", "2b", 0.5, 0, 0.4152], ["Ag", "2a", 0, 0, 0.7109], ["Au", "2b", 0.5, 0, 0.7051], ["O", "4c", 0.2428, 0, 0.597], ["O", "4c", 0.2544, 0, 0.8192]], "relaxed_in": "r²SCAN", "starting_structure": "a calculated one from the Open Quantum Materials Database"}, "values": {"filled_shells": {"K 3p": {"electrons_per_atom": 6.0, "centre_eV": -12.31, "lower_mark_eV": -12.4, "upper_mark_eV": -12.2}, "Ag 4d": {"electrons_per_atom": 9.0, "centre_eV": -4.54, "lower_mark_eV": -6.4, "upper_mark_eV": -2.0}, "Au 5d": {"electrons_per_atom": 8.8, "centre_eV": -3.87, "lower_mark_eV": -6.2, "upper_mark_eV": -0.8}, "O 2p": {"electrons_per_atom": 5.0, "centre_eV": -2.52, "lower_mark_eV": -5.8, "upper_mark_eV": -0.5}}, "shares_within_0.3_eV_of_the_valence_band_top_percent": {"O 2p": 73, "Au 5d": 17, "Ag 4d": 7, "the rest": 2}, "shares_within_0.3_eV_of_the_conduction_band_bottom_percent": {"O 2p": 57, "Ag 4d": 35, "the rest": 8}, "shares_of_the_highest_filled_state_percent": {"O 2p": 75, "Au 5d": 17, "Ag 4d": 7, "the rest": 1}, "shares_of_the_lowest_empty_state_percent": {"O 2p": 51, "Ag 4d": 35, "the rest": 14}}, "ground_state": {"method": "r²SCAN", "program": "our DFT code", "energy_above_hull_meV_per_atom": 12, "magnetic_order": "none"}, "notes_on_the_results": {"notes": ["The highest energy at which K 3p holds most of the states is −12.11 eV, and the next band begins 5.30 eV above that."]}, "run_times": {"this_property": ["Our DFT code, r²SCAN single point with density of states (8 atoms, 245 k-points, 1,960-point k-mesh for the density of states): 26 s on 16 vCPUs (Intel Xeon)."]}}